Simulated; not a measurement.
{"formula": "GeO", "space_group": "Pca2_1", "property": "point defect", "of": {"defect": "Er on Ge's site"}, "method": {"name": "HSE06 supercell at one k-point, with the atoms held where r²SCAN+rVV10 left them after a search in PBEsol, and corrected for its size, with the 4f electrons of Er held in the core, as many as Er³⁺ has", "program": "VASP 6.6.1, with our DFT code for the band gap and the permittivities, and pydefect 0.10.1 for the correction", "known_error": "This sort of defect wasn't checked systematically, but donors' levels deeper than 0.1 eV were 0.3 eV from measured ones on average, and anion vacancies' 0.5 eV; any level at which the 4f shell of Er gains or loses an electron is missing, and so is any charge that needs one."}, "notes": ["Charges from +1 to −3 were calculated, in a supercell of 64 atoms whose images lie 10.5 Å apart. There, at one mean-value k-point, away from Γ, VASP relaxed 16 defect structures with PBEsol, and then, with r²SCAN+rVV10, the best at each charge that the defect held. A relaxation stops, often at its first step in the second functional, once it is predicted to gain under 4 meV more in the first or 8 meV in the second, and that gain is counted. One that runs out of steps may have up to 50 meV left. The size correction (after Kumagai and Oba) uses a static permittivity of 8.1 to 11.7 by axis.", "VASP then ran HSE06 on six of the defect's structures and on the perfect cell, with the atoms held. Those are the states that were stable in r²SCAN or might become so, and the hybrid hasn't tested any other charge. The valence-band top is the perfect cell's highest level, moved by r²SCAN's step from its k-point to the true top, and the gap of 2.7 eV is HSE06's by our DFT code.", "The remaining notes are on the crystal's structure and ground state.", "The gap in r²SCAN+rVV10 is typically 20 to 30% too narrow, by our tests."], "caution": "Some of these results are doubtful; see the notes after them.", "structure": {"cell": {"a": 5.054, "b": 5.268, "c": 4.739}, "sites": [["Ge", "4a", 0.0372, 0.22, 0], ["O", "4a", 0.1232, 0.0951, 0.369]], "relaxed_in": "r²SCAN+rVV10", "starting_structure": "a guess, made by putting other elements into another crystal's structure, and relaxing or resizing it with learned potentials"}, "values": {"stable_charges": null, "transition_levels": null}, "ground_state": {"method": "r²SCAN+rVV10", "program": "our DFT code", "energy_above_hull_meV_per_atom": 170, "magnetic_order": "none"}, "notes_on_the_results": {"notes": ["Its levels in HSE06 aren't settled, since not every run finished soundly.", "Counting from the valence-band top, the study from r²SCAN+rVV10's energies, in the same gap, has (+1/−1) at 1.57 eV; (−1/−2) at 2.02 eV; (−2/−3) at 2.06 eV.", "These further numbers aren't settled. By HSE06's own states, at 0, −1, −2 and −3, (0/−1) lies 1.31 eV below the conduction-band bottom, and (−1/−3) lies 0.54 eV below the conduction-band bottom."]}, "run_times": {"this_property": ["Our DFT code, r²SCAN single point, 2 runs (8 atoms): 8 s (96 k-points) and 16 s (300 k-points) on 4 vCPUs (AMD EPYC).", "Our DFT code, r²SCAN single point with band energies, 2 runs (8 atoms, 96 k-points): 10 s (bands at 21 k-points) and 19 s (bands at 114 k-points) on 4 vCPUs (AMD EPYC).", "Our DFT code, HSE06 single point with band energies (8 atoms, 5×5×5 k-mesh, bands at 2 k-points): 34 s on 16 vCPUs (AMD EPYC).", "Our DFT code, r²SCAN single point with band energies (8 atoms, 192 k-points, bands at 4 k-points): 9 s on 4 vCPUs (AMD EPYC).", "Our DFT code, r²SCAN DFPT Γ-point phonons, permittivity and Born charges with their ground state (8 atoms, 108 k-points, further k-points of its own for the field's response): 20 s on 16 vCPUs (AMD EPYC).", "pydefect, finite-size charge corrections, 27 runs: 2 to 3 s each on 4 vCPUs (AMD EPYC), summing to 65 s.", "Its runs, timed or not, include those on the perfect crystal, and the semilocal search for the defect's structures."]}}